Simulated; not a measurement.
{"formula": "RbGdSiSe4", "space_group": "P2_1", "property": "refractive index and optical absorption", "method": {"name": "r²SCAN+rVV10 by independent particles, moved to HSE06's gap, without excitons, local fields, phonons or spin–orbit coupling", "program": "dft", "known_error": "We have no test on magnets, and in our tests on 54 other crystals with direct gaps over 1.2 eV, it missed the refractive index measured below the gap by 3% on average."}, "notes": ["In a magnet one shift for all transitions is crude, and those within an ion's own shell, which colour many such crystals, are missing. r²SCAN+rVV10 misplaces the f levels of Gd, so the transitions from or to them are unreliable.", "The onsets share the error of HSE06's gap. In our tests on 150 semiconductors to which it gave 1 to 4 eV, HSE06 missed the measured gap by 0.3 eV on average, and was up to about 1 eV too narrow in ionic ones.", "The remaining notes are on the crystal's structure and ground state.", "The gap in r²SCAN+rVV10 is typically 20 to 30% too narrow, by our tests.", "r²SCAN+rVV10 can choose the wrong magnetic order, or give one to a crystal that really has none."], "caution": "The crystal's structure or ground state is in some doubt; see the notes after the results.", "values": {"refractive_index_at_long_wavelengths": 2.29, "electronic_permittivity": 5.23, "refractive_index_at_589_nm": 2.4, "refractive_index_at_589_nm_by_polarisation": {"nearly perpendicular to the ab plane": 2.33, "along b": 2.42, "at 6° from a": 2.47}, "birefringence_at_long_wavelengths": 0.105, "birefringence_at_589_nm": 0.137, "abbe_number": 14, "onset_of_direct_absorption_at_1_per_μm_eV": 3.25, "onset_above_band_gap_eV": 0.15, "onset_of_direct_absorption_at_10_per_μm_eV": 3.87, "direct_absorption_at_589_nm_per_μm": 0, "efficiency_of_an_ideal_solar_cell_0.5_μm_thick_by_direct_absorption_percent": 2.4}, "structure": {"cell": {"a": 6.642, "b": 6.955, "c": 9.195, "beta": 108.84}, "sites": [["Rb", "2a", 0.2411, 0, 0.4375], ["Gd", "2a", 0.2684, 0.0179, 0.95], ["Si", "2a", 0.2886, 0.4818, 0.1752], ["Se", "2a", 0.0779, 0.4283, 0.9301], ["Se", "2a", 0.0942, 0.4852, 0.3346], ["Se", "2a", 0.464, 0.7433, 0.7791], ["Se", "2a", 0.4915, 0.7519, 0.205]], "relaxed_in": "r²SCAN+rVV10", "starting_structure": "a guess, made by putting other elements into another crystal's structure, and relaxing or resizing it with learned potentials"}, "ground_state": {"method": "r²SCAN+rVV10", "program": "dft", "energy_above_hull_meV_per_atom": 0, "magnetic_order": "antiferromagnetic", "kind_of_order_is_decided_in_this_method": false}, "notes_on_the_results": {"notes": ["Every transition is moved up by 0.72 eV, which makes the least direct gap 3.19 eV, as in HSE06. The band gap in HSE06 is 3.10 eV, and without phonons nothing is absorbed between the two.", "The transition across r²SCAN+rVV10's least direct gap, at Γ, is weak: its Kane energy 2|p|²/m is 0.16 eV, as a mean over polarisations. That is summed over the 3 transitions within about 0.03 eV of the lowest. The first transition at that point whose mean Kane energy is 1 eV or more lies 0.94 eV higher.", "Some polarisation reaches 1 per μm at 3.22 eV, and at 3.35 eV all of them do, a spread of 0.13 eV. The first polarisation lies along b and the last nearly perpendicular to the ab plane, 90° apart.", "Up to 10 eV, the mean ε₂, smoothed by 0.1 eV, has a peak of 8.5 at 7.2 eV.", "Sunlight (AM1.5G) offers 1.3 mA/cm² above the band gap of 3.10 eV, of which a film 500 nm thick on a mirror, with no reflection at its front, absorbs 1.0 by direct transitions. With only the radiative loss of a perfect absorber with that gap, a film's efficiency would be 2.4%.", "The remaining notes are on the crystal's structure and ground state.", "The magnetic order is undecided, since the lowest states are too close to rank with confidence."]}, "run_times": {"this_property": ["HSE06 single point with band energies (14 atoms, 24 k-points, bands at 5 k-points, spin-polarised): 2.3 min on 16 vCPUs (Intel Xeon).", "r²SCAN+rVV10 single point with independent-particle optics (14 atoms, 96 k-points, 48-point k-mesh for the optics, 191 bands, k·p interpolation between the k-points, spin-polarised): 2.6 min on 16 vCPUs (Intel Xeon).", "r²SCAN+rVV10 single point with independent-particle optics (14 atoms, 96 k-points, 1 k-point for the optics, 51 empty bands, spin-polarised): 3.5 min on 16 vCPUs (Intel Xeon).", "Together these used 2.2 vCPU-hours."]}}